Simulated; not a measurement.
{"fragment": "H", "formula": "H", "covered_by": "(CH3)3CN*, 3 in the cell, or 1.7 a nm²", "face": "Mo(110)", "about": "Part of a network of reactions for the thermal atomic layer deposition of Mo on itself. The slab was cut from the crystal at rev-vdW-DF2's lattice (a = 3.149 Å), and is 6.7 Å thick, with its lowest 50% of atoms held. In rev-vdW-DF2's tests of this slab with Cl, CO and an adatom, a finer k-mesh than the energies' moved an energy of adsorption by up to 0.03 eV (1.5%), a wider cell (where the site was the same) by 0.02 eV (0.8%), and more held layers by 0.02 eV (0.9%), where the percentages are of those energies' mean size. ", "method": "Plane-wave PAW DFT in our DFT code. rev-vdW-DF2 made the structures and vibrations, from starts that learned potentials proposed, and r²SCAN+rVV10, optB88-vdW and RPBE are single points on those structures. optB88-vdW is close kin to rev-vdW-DF2, so their agreement shows little. RPBE has no dispersion, so it binds large fragments too weakly, to the slab and to each other. A star marks what is adsorbed. Energies are electronic, with no zero-point energy unless they say so. PET-MAD ran with D3 dispersion. The slab is Mo100, with its lowest 50 atoms held, in a cell of 1.75 nm² by 25 Å, with a dipole correction. Its k-mesh is 2×2 shifted for structures and 3×3 for energies, which are extrapolated from a Gaussian smearing of 0.2 eV. Each energy had a search for lower electronic states. rev-vdW-DF2's also tested for a magnet, and the other methods have spin only where it found one. In a bond or a structure the slab's atoms are marked (s) and the layer's (l), and z is from the slab's highest atom under the layer alone. Atoms count as bonded within 1.22 times the sum of their covalent radii plus 0.1 Å, and hollows of different stacking aren't told apart. Wavenumbers are with the slab held still, so by the reduced mass the stretch of a bond to one of its atoms is too low, by up to about half where that atom is much the lighter. The layer is held still too, so the stretch of a heavy atom's bond to one of its light atoms can be several times too low. The layer's copies are spectators, and whatever the equation names is added to them. Every structure has that same count, which stay whole on the slab but are arranged anew, and its energy is taken against the layer alone, as its own search arranged it, which needn't be the lowest way. What is added can squeeze the spectators into the rest of a small cell, which can cost more than on a wide face at this coverage. Only a metal atom that is added, bare or in a complex, may bond to spectators, and not if one of its ligands is their like. Any other bond to one counts as another species, and so as another step. Whether such a layer would form, or last at a process's temperature, isn't tested here.", "the_layer_alone_in_rev-vdW-DF2": {"copies_by_their_bonds": {"N to 3 Mo": 3}}, "known_errors": ["Against 9 binding energies of H, O and small molecules on Ru, Rh and Ir, derived from measurements, the mean absolute error was 0.33 eV (29% of the mean size) in rev-vdW-DF2, 0.49 (43%) in r²SCAN+rVV10, 0.33 (29%) in optB88-vdW and 0.29 (25%) in RPBE. In rev-vdW-DF2, all of them were too strong. RPBE's error is mostly that of NH₃ and two alkanes, which it binds too weakly or not at all. In rev-vdW-DF2, 7 differences between them of over 0.2 eV (0.61 on average) were 25% off, and 100% had the right sign. So rev-vdW-DF2 missed our pass mark (0.2 eV and 25%, with differences under 50% off and 85% right in sign). Trends between faces are barely tested. No measured case had a halogen, a precursor or a large ligand, or was on Mo or a compound.", "That check is of clean faces. Among spectators only two values were checked, water's binding among O on Ru and CO's barrier to burning among O on Rh (with 0.44 of a layer, against the measured 0.5), and the mean absolute error was 0.18 eV (20% of the mean size) in rev-vdW-DF2, 0.33 (37%) in r²SCAN+rVV10, 0.18 (21%) in optB88-vdW and 0.27 (30%) in RPBE. These are too few for a pass.", "A lower arrangement may exist. A fragment that is no step's reactant has seldom had such a start.", "Of 161 random states and tops on covered faces, a search twice as long from another seed found one lower by over 0.1 eV for 29 (18%), by 1.12 eV at most, and only a higher one for 25. It found one for 1 of the 2 that had none.", "In 14 random cases with no spin in the narrower cells, VASP's r²SCAN+rVV10 gave the saddles' heights over their two ends within 0.008 eV of this program's on average (1.0% of their mean size), and 0.04 eV at worst."], "search": "The learned potential PET-MAD relaxed 56 starts, and then 32 changes to the lowest. Another learned potential relaxed the lowest again. DFT relaxed 4 of the proposed structures.", "reaction": "0.5 H2(g) → H*", "its_energy_eV": {"covered": {"rev-vdW-DF2": -0.76, "r²SCAN+rVV10": -0.88, "optB88-vdW": -0.73, "RPBE": -0.63, "range": "0.25 eV, 33% of their mean size (0.15 eV without RPBE)", "signs": "agree"}, "clean": {"rev-vdW-DF2": -0.7, "r²SCAN+rVV10": -0.81, "optB88-vdW": -0.67, "RPBE": -0.58}}, "rise_from_the_clean_face_eV": {"rev-vdW-DF2": -0.06, "r²SCAN+rVV10": -0.06, "optB88-vdW": -0.06, "RPBE": -0.05, "range": "0.01 eV, of values near zero (0.00 eV without RPBE)", "signs": "agree"}, "in_rev-vdW-DF2": {"bonded": "H to 3 Mo", "bonded_on_the_clean_face": "H to 3 Mo", "bonds_to_the_slab_Å": {"H1–Mo(s)": [1.96, 2.03, 2.03]}, "bader_charge_e": -0.47, "work_function_eV": {"the_layer_alone": 3.92, "with_it": 3.92}, "wavenumbers_cm-1": "773 820 1095", "to_the_nearest_spectators_Å": ["H1–H(l) 4.05", "H1–H(l) 5.16", "H1–H(l) 5.81"], "structure_Å": "H1 0.00 0.00 1.04; Mo(s) -0.37 -1.68 -0.04; Mo(s) -1.32 0.94 -0.05; Mo(s) 1.46 0.91 -0.04; H(l) -0.12 3.66 2.79; H(l) 2.48 4.13 2.91; H(l) 4.42 -3.22 3.01"}, "notes": ["Some of the clean face's values are from a cell of another width."], "run_times": ["a search for a fragment's layers with the learned potential PET-MAD (226 atoms): 4,236 s on 16 vCPUs (AMD EPYC).", "anneals by molecular dynamics, and relaxations with a learned potential, and not DFT (142 atoms): 165 s on one shared H100.", "relaxations with a learned potential, and not DFT, 2 runs (142 to 143 atoms): 2 s each on one shared H100.", "rev-vdW-DF2 relaxation of a slab in our DFT code, 8 runs (142 to 143 atoms): 279 to 2,049 s each on 16 vCPUs (AMD EPYC, Intel Xeon).", "rev-vdW-DF2 single point on a slab in our DFT code, with a search for lower electronic states, 3 runs (142 to 143 atoms): 83 to 2,545 s each on 16 vCPUs (AMD EPYC, Intel Xeon).", "a search for a fragment's poses with the learned potential PET-MAD (101 atoms): 42 s on 16 vCPUs (AMD EPYC).", "a search for a fragment's poses among spectators with the learned potential PET-MAD (143 atoms): 335 s on 16 vCPUs (Intel Xeon).", "r²SCAN+rVV10 single point on a slab in our DFT code, with a search for lower electronic states, 2 runs (142 to 143 atoms): 267 to 296 s each on 16 vCPUs (AMD EPYC).", "optB88-vdW single point on a slab in our DFT code, with a search for lower electronic states, 2 runs (142 to 143 atoms): 107 to 135 s each on 16 vCPUs (AMD EPYC).", "RPBE single point on a slab in our DFT code, with a search for lower electronic states, 2 runs (142 to 143 atoms): 96 to 97 s each on 16 vCPUs (AMD EPYC).", "rev-vdW-DF2 force constants of an adsorbate by finite differences in our DFT code (143 atoms): 1,032 s on 16 vCPUs (Intel Xeon)."]}